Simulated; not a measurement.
{"formula": "Cr7C3", "space_group": "Pnma", "property": "a calculation that gave no result", "of": "relaxed structure and ground state", "method": {"name": "LAK", "program": "VASP 6.6.1", "in_general": "The crystal is relaxed with density functional theory in VASP, a plane-wave PAW code, using LAK, a meta-GGA functional, with spin. DFT starts from a learned potential's guess (PET-MAD or PET-OMat) where that lies near the starting structure, and from the starting structure too where the guess goes far. A few collinear magnetic orders are tried wherever a moment survives, and the relaxation keeps the starting symmetry unless such an order lowers it. All this is at 0 K, for perfectly ordered crystals, without zero-point energy, spin–orbit coupling, a Hubbard U or long-range dispersion forces. VASP gives the energies, forces and stresses, and our own optimiser moves the atoms and the cell, with the stress corrected for the finite cutoff."}, "notes": ["Its times may leave out other runs that it had begun."], "structure": {"relaxed_in": null, "starting_structure": "a measured one from the Crystallography Open Database", "before_relaxation": {"space_group": "Pnma", "cell": {"a": 4.526, "b": 7.01, "c": 12.142}, "sites": [["Cr", "4c", 0.057, 0.25, 0.126], ["Cr", "4c", 0.25, 0.25, 0.706], ["Cr", "4c", 0.261, 0.25, 0.916], ["Cr", "8d", 0.056, 0.064, 0.311], ["Cr", "8d", 0.25, 0.065, 0.521], ["C", "4c", 0.459, 0.25, 0.062], ["C", "8d", 0.028, 0.029, 0.842]]}}, "notes_on_the_results": {"notes": ["The electrons did not reach self-consistency."]}, "run_times": {"this_calculation": ["The learned potential PET-OMat, first guess at the structure, which DFT may not use (40 atoms): 16 s on 4 vCPUs (AMD EPYC).", "VASP, LAK single point (40 atoms, 12 k-points, spin-polarised, light settings): 3.0 h on 4 vCPUs (Intel Xeon).", "The learned potential PET-OMat, finite-difference Hessian to precondition DFT's relaxation (40 atoms): 15 s on 4 vCPUs (AMD EPYC).", "VASP, LAK relaxation, with its SCF unconverged, 2 runs (40 atoms, 60 k-points, spin-polarised): 8.6 to 9.8 h each on 32 vCPUs (AMD EPYC).", "VASP, check of an input that wasn't run, unfinished: 2 s on 32 vCPUs (AMD EPYC).", "Together these used 599 vCPU-hours."]}}